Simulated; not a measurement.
{"formula": "TaMoPt2", "space_group": "I4/mmm", "property": "Bader charges", "method": {"name": "r²SCAN, with Bader's analysis of the density", "program": "our DFT code", "known_error": "In our tests on over 100 crystals, our DFT code's and VASP's mean charges of an element differed by 0.01 e in the median, and by about 0.3 e at most, in perchlorates, where our DFT code's match a calculation with all the electrons."}, "notes": ["A Bader charge is not an oxidation state: in a salt it's usually smaller, and in an alloy it also counts how the atoms share the space.", "Our own script averages the atoms' charges, and gives any maximum of the density on a bond between two like atoms of a non-metal or metalloid to those atoms.", "Electrons between the atoms, as in an electride, count as an atom's unless the density has a maximum there.", "The values leave out spin–orbit coupling."], "caution": "The crystal's structure or ground state is in some doubt; see the notes after the results.", "structure": {"cell": {"a": 3.898, "c": 8.228}, "sites": [["Ta", "2a", 0, 0, 0], ["Mo", "2b", 0, 0, 0.5], ["Pt", "4d", 0, 0.5, 0.25]], "relaxed_in": "r²SCAN", "starting_structure": "a calculated one from the Alexandria database"}, "values": {"mean_charges_e": {"Ta": 1.41, "Mo": 0.57, "Pt": -0.99}, "mean_basin_volumes_Å3": {"Ta": 12.7, "Mo": 14.0, "Pt": 17.9}}, "ground_state": {"method": "r²SCAN", "program": "our DFT code", "energy_above_hull_meV_per_atom": 77, "magnetic_order": "ferromagnetic", "kind_of_order_is_decided_in_this_method": false}, "notes_on_the_results": {"notes": ["The remaining notes are on the crystal's structure and ground state.", "The magnetic order is undecided, since the lowest states are too close to rank with confidence. DFT often gives a metal weak moments that the real one lacks, so this one's may not be real."]}, "run_times": {"this_property": ["Our DFT code, r²SCAN single point with Bader charges (4 atoms, 3,456 k-points, spin-polarised): 2.0 min on 4 vCPUs (Intel Xeon)."]}}